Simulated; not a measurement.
{"formula": "C12H20", "space_group": "P-1", "property": "orbital make-up of the electronic states", "method": {"name": "r²SCAN+rVV10, with Löwdin's projections of the states", "program": "our DFT code", "known_error": "In our tests on 61 crystals, our DFT code and VASP agreed within 0.05 eV on a centre and 1 point on a share nine times in ten, but another choice of orbitals often changes a share by 10 to 60% of itself, and typically moves a centre by 0.1 eV, or by 0.3 for an early metal's d and 0.7 for a metal's p."}, "notes": ["Our DFT code projects the states on free atoms' orbitals, made orthogonal by Löwdin's method, and our own script averages over energy, so counts and shares are approximate.", "A shell's centre is the mean energy of the middle 80% of its filled states, over all its element's atoms, and its marks are the means around their 10% and 90% points. Its count includes its share of the bonds, so a formally empty shell has one too.", "Energies are from the valence-band top, and states are counted down to −12 eV, or −17 for C 2p. A shell may have gaps between its marks, so its centre is a mean and needn't be a level. Weight in a distant band can pull a mark far out, and the centre too.", "The shares of the highest filled and the lowest empty state are means over any states that are degenerate with them. Those within 0.3 eV can differ, since a flatter band nearby can outweigh that state.", "The rest of the states lies in shells that aren't named, such as most elements' outer s, or in no orbital, as between the atoms.", "The remaining notes are on the crystal's structure and ground state.", "In a crystal of molecules, the gap in r²SCAN+rVV10 was typically 35 to 45% narrower than by G₀W₀ in our tests."], "values": {"filled_shells": {"C 2p": {"electrons_per_atom": 3.2, "centre_eV": -4.9, "lower_mark_eV": -10.5, "upper_mark_eV": -1.9}, "H 1s": {"electrons_per_atom": 0.7, "centre_eV": -4.96, "lower_mark_eV": -9.8, "upper_mark_eV": -2.2}}, "shares_within_0.3_eV_of_the_valence_band_top_percent": {"C 2p": 85, "H 1s": 13, "the rest": 2}, "shares_within_0.3_eV_of_the_conduction_band_bottom_percent": {"C 2p": 44, "H 1s": 33, "the rest": 23}, "shares_of_the_highest_filled_state_percent": {"C 2p": 84, "H 1s": 15, "the rest": 1}, "shares_of_the_lowest_empty_state_percent": {"C 2p": 41, "H 1s": 35, "the rest": 24}}, "structure": {"cell": {"a": 5.114, "b": 6.048, "c": 8.229, "alpha": 71.07, "beta": 76, "gamma": 74.88}, "sites": [["C", "2i", 0.0059, 0.416, 0.2872], ["C", "2i", 0.0316, 0.4493, 0.5807], ["C", "2i", 0.1486, 0.1876, 0.6514], ["C", "2i", 0.2583, 0.5427, 0.7848], ["C", "2i", 0.3673, 0.2779, 0.8599], ["C", "2i", 0.4134, 0.147, 0.7224], ["H", "2i", -0.0037, 0.1087, 0.76], ["H", "2i", 0.0794, 0.2255, 0.3393], ["H", "2i", 0.165, 0.4791, 0.1771], ["H", "2i", 0.1866, 0.0896, 0.5551], ["H", "2i", 0.2184, 0.6383, 0.8835], ["H", "2i", 0.2182, 0.2036, 0.9725], ["H", "2i", 0.4156, 0.6182, 0.6796], ["H", "2i", 0.426, 0.7875, 0.3849], ["H", "2i", 0.4421, 0.7502, 0.0912], ["H", "2i", 0.4864, 0.9559, 0.7763]], "relaxed_in": "r²SCAN+rVV10", "starting_structure": "a measured one from the Crystallography Open Database"}, "ground_state": {"method": "r²SCAN+rVV10", "program": "our DFT code", "energy_above_hull_meV_per_atom": 68, "magnetic_order": "none"}, "notes_on_the_results": {"notes": ["The remaining notes are on the crystal's structure and ground state.", "Its volume ends 6% smaller than in the measured structure from which it began. The calculation leaves out thermal and zero-point expansion."]}, "run_times": {"this_property": ["Our DFT code, r²SCAN+rVV10 single point with density of states (32 atoms, 100 k-points, 960-point k-mesh for the density of states): 35 s on 16 vCPUs (AMD EPYC)."]}}